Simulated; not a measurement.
{"formula": "LaSc2Au4Al", "space_group": "R-3m", "property": "Mössbauer parameters", "of": {"nucleus": "197Au"}, "method": {"name": "r²SCAN", "program": "dft", "known_error": "Those of linear gold(I) were 11 to 38% too small, and those of square-planar gold(III) up to 1.9 mm/s off, most of all where the measured one is near zero."}, "notes": ["Spin–orbit coupling is left out, which can move the gradients at and beside Au. In our tests it moved some heavy elements' by next to nothing, and Bi's in Bi₂Se₃ by over half.", "The line was fitted to shifts from −1.47 to +2.45 mm/s, so one outside that range may be further off."], "caution": "Some of these results are doubtful; see the notes after them.", "values": {"sites": {"Au1": {"isomer_shift_mm_per_s": null, "quadrupole_splitting_mm_per_s": -0.03}, "Au2": {"isomer_shift_mm_per_s": null, "quadrupole_splitting_mm_per_s": -1.31, "Vzz_1e21_V_per_m2": -12.4, "asymmetry": 0, "Vzz_axis": "along c (towards a neighbouring Al)"}}}, "structure": {"cell": {"a": 4.639, "c": 27.278}, "sites": [["La", "3a", 0, 0, 0], ["Sc", "6c", 0, 0, 0.2337], ["Au", "6c", 0, 0, 0.1258], ["Au", "6c", 0, 0, 0.4014], ["Al", "3b", 0, 0, 0.5]], "relaxed_in": "r²SCAN", "starting_structure": "a calculated one from the Alexandria database"}, "ground_state": {"method": "r²SCAN", "program": "dft", "energy_above_hull_meV_per_atom": 83, "magnetic_order": "none"}, "notes_on_the_results": {"notes": ["The parameters are for atoms at rest. Velocities are for the γ ray of 77.3 keV. The splitting has the sign of eQVzz, for the ground level's tabulated quadrupole moment Q of +547 mb (Stone, IAEA, INDC(NDS)-0833, 2021). A site's number counts its element's sites in the structure's order.", "At Au1 the isomer shift comes out as +4.85 mm/s.", "At Au1, a coarser mesh of k-points changes the quadrupole splitting by 0.01 mm/s.", "So its gradient, in 10²¹ V/m², isn't given as a value: Vzz = −0.26 along c (towards a neighbouring Sc) and η = 0.", "At Au2 the isomer shift comes out as +6.64 mm/s.", "By Löwdin's projections in the DFT code, Au1's d orbitals hold 9.58 electrons, and dxy + dx²−y² − (dxz + dyz)/2 − dz² is −0.02, with z along the axis of Vzz; Au2's d orbitals hold 9.57 electrons, and dxy + dx²−y² − (dxz + dyz)/2 − dz² is −0.01, with z along the axis of Vzz. These counts move charge from anions to cations, so they compare only between sites with like neighbours, and to about 0.03 electron. A positive imbalance makes Vzz more positive, but uneven p orbitals, which aren't counted, often outweigh it.", "The isomer shift is against a source in Pt, from the density at the nucleus by a straight line that is fitted to the measured shifts of 12 sites. It misses those by nearly a fifth of their range, so the shift isn't given as a value."]}, "run_times": {"this_property": ["r²SCAN single point with electric field gradients (8 atoms, 2,700 k-points): 2.1 min on 4 vCPUs (Intel Xeon).", "r²SCAN single point with electric field gradients on a coarser k-mesh as a check (8 atoms, 1,323 k-points): 30 s on 4 vCPUs (Intel Xeon).", "r²SCAN single point (8 atoms, 578 k-points): 46 s on 4 vCPUs (Intel Xeon).", "Together these used 13 vCPU-minutes."]}}